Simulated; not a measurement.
{"formula": "NbFe4Ni", "space_group": "F-43m", "property": "magnetic ground state among collinear orders", "method": {"name": "r²SCAN", "program": "dft", "known_error": "On metals of V to Ni other than oxides and halides in our tests, it told rightly whether a magnet has a net moment or is an antiferromagnet in 82 of 96, made strong magnets' net moments 14% too large on average, and gave moments to 13 of 22 that have no magnetic order. Its competing phases and elements may have used any of our builds. Put on one zero, their energies agreed within 0.13 meV per atom in nine of ten, but about one magnetic run in fifty ended in another state."}, "notes": ["The moments are spins alone, and a site's is that within a sphere whose radius is about 0.4 of its atom's shortest bond.", "Moments that are too large can reverse the polarisation's sign, as they do in iron.", "r²SCAN puts the magnetic metals Cr, Fe and Co too low in energy beside many of their compounds, so one that has been made can seem unstable, most of all where that element is among its competing phases.", "In our tests r²SCAN made most magnetic metals' net moments too large, a few by over half. A weak moment can be several times too large, and even a large one may not be real."], "caution": "Some of these results are doubtful; see the notes after them.", "values": {"magnetic_order": "ferrimagnetic", "kind_of_order_is_decided_in_this_method": true, "net_moment_μB_per_formula_unit": 9.01, "magnetisation_T": 1.39, "site_moments_μB": {"Nb": -0.82, "Fe": 2.47, "Ni": 0.7}, "spin_polarisation_at_fermi_level_percent": -25, "list_of_orders": [{"order": "parallel spins on Fe with Nb opposed", "energy_meV_per_magnetic_atom": 0}, {"order": "spins opposed in 1/4 of the Fe–Fe pairs at 2.37 Å and half at 4.11 Å", "energy_meV_per_magnetic_atom": 99}, {"order": "spins opposed in 1/3 of the Fe–Fe pairs at 2.37 Å and 2/3 at 4.11 Å", "energy_meV_per_magnetic_atom": 142}, {"order": "spins opposed in 2/3 of the Fe–Fe pairs at 2.37 Å and 1/3 at 4.11 Å", "energy_meV_per_magnetic_atom": 289}]}, "structure": {"cell": {"a": 6.713}, "sites": [["Nb", "4a", 0, 0, 0], ["Fe", "16e", 0.6254, 0.6254, 0.6254], ["Ni", "4c", 0.25, 0.25, 0.25]], "relaxed_in": "r²SCAN", "starting_structure": "a calculated one from the Alexandria database"}, "ground_state": {"method": "r²SCAN", "program": "dft", "energy_above_hull_meV_per_atom": 123}, "notes_on_the_results": {"notes": ["By their coarse meshes of k-points, the list's energies can be several meV off.", "The polarisation is averaged over about 0.1 eV, and is negative since it favours the minority spin.", "This is the lowest state found from nine collinear starts. The list's distances and energies, per Fe or Ni atom, are from rougher runs with fewer k-points, on the structure relaxed from parallel spins. With the two compared states relaxed and with the full k-points, the best other state whose large spins aren't parallel lies 97 meV per Fe or Ni atom higher. The list leaves out further states, from +156 up."]}}